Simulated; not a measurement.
{"formula": "Zr2TeS3", "space_group": "C2/m", "property": "spin–orbit splittings at the band edges", "method": {"name": "r²SCAN with spin–orbit coupling", "program": "dft", "known_error": "In our tests on 11 semiconductors with no atom heavier than tellurium, r²SCAN's split-off energies were typically 5% under the measured ones (in Carrier and Wei, arXiv:cond-mat/0403409), while its gaps are usually too narrow, and its spin splittings have had only one test against measurement (Sakano et al., arXiv:1205.3005)."}, "notes": ["The bands, and so the gap, were made self-consistent with spin–orbit coupling, with no atom moved.", "The crystal has an inversion, which with time reversal keeps every level twofold, so no band's spins are split.", "Coordinates of k are in the reciprocal axes of the conventional cell."], "caution": "The crystal's structure or ground state is in some doubt; see the notes after the results.", "structure": {"cell": {"a": 14.169, "b": 3.753, "c": 12.967, "beta": 117.4}, "sites": [["Zr", "4i", 0.2526, 0, 0.1232], ["Zr", "4i", 0.2458, 0, 0.6203], ["Te", "4i", 0.1009, 0, 0.2159], ["S", "4i", 0.139, 0, 0.7347], ["S", "4i", 0.3622, 0, 0.5125], ["S", "4i", 0.3618, 0, 0.014]], "relaxed_in": "r²SCAN+rVV10", "starting_structure": "a calculated one from the Alexandria database"}, "values": {"r²SCAN_gap_without_the_coupling_eV": 0.15, "r²SCAN_gap_with_the_coupling_eV": 0.1, "valence_top_at": "Γ", "conduction_bottom_at": "zone-boundary point k = (0.5, 0.5, 0)", "valence_spin_splitting_meV": 0, "valence_spin_splitting_coefficient_α_eV_Å": 0, "conduction_spin_splitting_meV": 0, "conduction_spin_splitting_coefficient_α_eV_Å": 0}, "ground_state": {"method": "r²SCAN+rVV10", "program": "dft", "energy_above_hull_meV_per_atom": 12, "magnetic_order": "none"}, "notes_on_the_results": {"notes": ["Without the coupling, neither edge is a threefold level that lies clear of the other bands, so no split-off energy is given.", "The remaining notes are on the crystal's structure and ground state.", "In r²SCAN+rVV10, a gap as narrow as this crystal's is often half the real one, or less."]}, "run_times": {"this_property": ["r²SCAN single point, 2 runs (12 atoms): 10 s (36 k-points) and 18 s (144 k-points) on 4 vCPUs (AMD EPYC).", "r²SCAN single point with band energies (12 atoms, 108 k-points, bands at 125 k-points): 14 s on 16 vCPUs (AMD EPYC).", "r²SCAN single point with band energies (12 atoms, 108 k-points, bands at 18 k-points): 12 s on 4 vCPUs (AMD EPYC).", "r²SCAN+SOC single point with band energies (12 atoms, 54 k-points, with a search for the band edges over many further k-points): 22 s on 16 vCPUs (AMD EPYC).", "Together these used 12 vCPU-minutes."]}}